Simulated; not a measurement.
{"fragment": "Ru(PF3)", "formula": "RuPF3", "covered_by": "CO*, 6 in the cell, or 5.9 a nm²", "face": "Ru(0001)", "about": "Part of a network of reactions for the thermal atomic layer deposition of Ru on itself. The slab was cut from the crystal at rev-vdW-DF2's lattice (a = 2.711, c = 4.276 Å), and is 6.4 Å thick, with its lowest 50% of atoms held. In rev-vdW-DF2's tests of this slab with Cl, CO and an adatom, a finer k-mesh than the energies' moved an energy of adsorption by up to 0.01 eV (0.5%), a wider cell (where the site was the same) by 0.01 eV (0.6%), and more held layers by 0.07 eV (3.3%), where the percentages are of those energies' mean size.", "method": "Plane-wave PAW DFT in our DFT code. rev-vdW-DF2 made the structures and vibrations, from starts that learned potentials proposed, and r²SCAN+rVV10, optB88-vdW and RPBE are single points on those structures. optB88-vdW is close kin to rev-vdW-DF2, so their agreement shows little. RPBE has no dispersion, so it binds large fragments too weakly, to the slab and to each other. A star marks what is adsorbed. Energies are electronic, with no zero-point energy unless they say so. PET-MAD ran with D3 dispersion. The slab is Ru64, with its lowest 32 atoms held, in a cell of 1.02 nm² by 25 Å, with a dipole correction. Its k-mesh is 2×2 shifted for structures and 3×3 shifted for energies, which are extrapolated from a Gaussian smearing of 0.2 eV. Each energy had a search for lower electronic states. rev-vdW-DF2's also tested for a magnet, and the other methods have spin only where it found one. In a bond or a structure the slab's atoms are marked (s) and the layer's (l), and z is from the slab's highest atom under the layer alone. Atoms count as bonded within 1.22 times the sum of their covalent radii plus 0.1 Å, and hollows of different stacking aren't told apart. Wavenumbers are with the slab held still, so by the reduced mass the stretch of a bond to one of its atoms is too low, by up to about half where that atom is much the lighter. The layer is held still too, so the stretch of a heavy atom's bond to one of its light atoms can be several times too low. The layer's copies are spectators, and whatever the equation names is added to them. Every structure has that same count, which stay whole on the slab but are arranged anew, and its energy is taken against the layer alone, as its own search arranged it, which needn't be the lowest way. What is added can squeeze the spectators into the rest of a small cell, which can cost more than on a wide face at this coverage. Only a metal atom that is added, bare or in a complex, may bond to spectators, and not if one of its ligands is their like. Any other bond to one counts as another species, and so as another step. Whether such a layer would form, or last at a process's temperature, isn't tested here.", "the_layer_alone_in_rev-vdW-DF2": {"copies_by_their_bonds": {"C to 1 Ru": 6}}, "known_errors": ["Against 9 binding energies of H, O and small molecules on Ru, Rh and Ir, derived from measurements, the mean absolute error was 0.33 eV (29% of the mean size) in rev-vdW-DF2, 0.49 (43%) in r²SCAN+rVV10, 0.33 (29%) in optB88-vdW and 0.29 (25%) in RPBE. In rev-vdW-DF2, all of them were too strong. RPBE's error is mostly that of NH₃ and two alkanes, which it binds too weakly or not at all. In rev-vdW-DF2, 7 differences between them of over 0.2 eV (0.61 on average) were 25% off, and 100% had the right sign. So rev-vdW-DF2 missed our pass mark (0.2 eV and 25%, with differences under 50% off and 85% right in sign). Trends between faces are barely tested. No measured case had a halogen, a precursor or a large ligand, or was on Mo or a compound.", "In all 26 whole reactions that were checked against tabulated enthalpies (of metal halides, carbonyls and RuO₄), all four methods put the way from the gaseous precursor to the film too far uphill, by a mean 1.6 to 1.9 eV a molecule (47% to 57% of the mean size). Their spread doesn't show this error, and how it's shared among the steps is unknown.", "That check is of clean faces. Among spectators only two values were checked, water's binding among O on Ru and CO's barrier to burning among O on Rh (with 0.44 of a layer, against the measured 0.5), and the mean absolute error was 0.18 eV (20% of the mean size) in rev-vdW-DF2, 0.33 (37%) in r²SCAN+rVV10, 0.18 (21%) in optB88-vdW and 0.27 (30%) in RPBE. These are too few for a pass.", "A lower arrangement may exist. A fragment that is no step's reactant has seldom had such a start.", "Of 161 random states and tops on covered faces, a search twice as long from another seed found one lower by over 0.1 eV for 29 (18%), by 1.12 eV at most, and only a higher one for 25. It found one for 1 of the 2 that had none.", "In 14 random cases with no spin in the narrower cells, VASP's r²SCAN+rVV10 gave the saddles' heights over their two ends within 0.008 eV of this program's on average (1.0% of their mean size), and 0.04 eV at worst."], "search": "The learned potential PET-MAD relaxed 72 starts, and then 32 changes to the lowest. One more had DFT's state on the clean face, held while the spectators settled. Some were set aside, as it broke up (6 starts). Another learned potential relaxed the lowest again. DFT relaxed 6 of the proposed structures.", "reaction": "Ru(solid) + 3 HF(g) + PH3(g) → Ru(PF3)* + 3 H2(g)", "its_energy_eV": {"covered": {"rev-vdW-DF2": -1.49, "r²SCAN+rVV10": -1.84, "optB88-vdW": -1.58, "RPBE": 0.25, "range": "2.09 eV, 162% of their mean size (0.35 eV without RPBE)", "signs": "differ, but only by RPBE's"}, "clean": {"rev-vdW-DF2": -1.83, "r²SCAN+rVV10": -2.26, "optB88-vdW": -2.04, "RPBE": -0.86}}, "rise_from_the_clean_face_eV": {"rev-vdW-DF2": 0.34, "r²SCAN+rVV10": 0.43, "optB88-vdW": 0.46, "RPBE": 1.11, "range": "0.77 eV, 132% of their mean size (0.12 eV without RPBE)", "signs": "agree"}, "in_rev-vdW-DF2": {"bonded": "Ru to 3 Ru; P to 1 Ru", "bonded_on_the_clean_face": "Ru to 3 Ru; P to 1 Ru", "bonds_to_the_slab_Å": {"Ru1–Ru(s)": [2.35, 2.38, 2.38], "P3–Ru(s)": [2.2]}, "own_bonds_Å": {"F2–P3": 1.64, "P3–F4": 1.57, "P3–F5": 1.58}, "bader_charge_e": 0.04, "bader_charges_e": {"Ru1": 0.14, "F2": -0.8, "P3": 2.28, "F4": -0.79, "F5": -0.79}, "work_function_eV": {"the_layer_alone": 6.17, "with_it": 6.03}, "wavenumbers_cm-1": "37 61 71 109 124 187 200 206 219 339 354 487 654 819 830", "to_the_nearest_spectators_Å": ["F5–O(l) 2.93", "F4–O(l) 3.11", "F4–O(l) 3.16"], "structure_Å": "Ru1 0.00 0.00 1.60; F2 0.11 -1.99 3.10; P3 -0.07 -3.36 2.21; F4 -1.34 -3.86 2.99; F5 1.00 -4.19 3.00; Ru(s) -1.42 -0.89 -0.08; Ru(s) 1.43 -0.90 -0.08; Ru(s) -0.01 1.66 -0.06; Ru(s) -0.02 -3.24 0.01; O(l) 3.61 -5.53 3.01; O(l) -4.10 -2.49 2.56; O(l) -4.00 -5.56 3.02"}, "doubts": ["Some of these results are doubtful; see the notes after them."], "notes_on_the_results": {"doubts": ["Ru(PF3)* has a ligand that touches its Ru only by another atom than the usual P, which is 3.41 Å away.", "Ru(PF3)* on the clean face has a ligand that touches its Ru only by another atom than the usual P, which is 3.43 Å away.", "Ru(PF3)* on the clean face is 0.45 eV higher in rev-vdW-DF2 in the lowest pose found with no bond past the usual limit."]}, "run_times": ["a search for a fragment's layers with the learned potential PET-MAD (104 atoms): 2,716 s on 16 vCPUs (AMD EPYC).", "anneals by molecular dynamics, and relaxations with a learned potential, and not DFT (76 atoms): 101 s on one shared H100.", "relaxations with a learned potential, and not DFT, 2 runs (76 to 81 atoms): 2 to 3 s each on one shared H100.", "rev-vdW-DF2 relaxation of a slab in our DFT code, 10 runs (76 to 81 atoms): 64 to 861 s each on 16 vCPUs (AMD EPYC, Intel Xeon).", "rev-vdW-DF2 single point on a slab in our DFT code, with a search for lower electronic states, 5 runs (76 to 81 atoms): 53 to 440 s each on 16 vCPUs (AMD EPYC, Intel Xeon).", "a search for a fragment's poses with the learned potential PET-MAD (69 atoms): 763 s on 16 vCPUs (AMD EPYC).", "a search for a fragment's poses among spectators with the learned potential PET-MAD (81 atoms): 379 s on 16 vCPUs (AMD EPYC).", "a search for spectators' places around a held fragment with the learned potential PET-MAD (81 atoms): 156 s on 16 vCPUs (Intel Xeon).", "r²SCAN+rVV10 single point on a slab in our DFT code, with a search for lower electronic states, 2 runs (76 to 81 atoms): 164 to 353 s each on 16 vCPUs (AMD EPYC, Intel Xeon).", "optB88-vdW single point on a slab in our DFT code, with a search for lower electronic states, 2 runs (76 to 81 atoms): 54 to 110 s each on 16 vCPUs (AMD EPYC, Intel Xeon).", "RPBE single point on a slab in our DFT code, with a search for lower electronic states, 2 runs (76 to 81 atoms): 54 to 121 s each on 16 vCPUs (AMD EPYC, Intel Xeon).", "rev-vdW-DF2 force constants of an adsorbate by finite differences in our DFT code (81 atoms): 617 s on 16 vCPUs (Intel Xeon)."]}